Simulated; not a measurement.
{"formula": "Ba3Hf2O7", "space_group": "I4/mmm", "property": "lattice thermal conductivity", "of": {"temperature_K": 600}, "method": {"name": "the phonons' Boltzmann equation with three-phonon, four-phonon and isotope scattering, and wave-like tunnelling between branches, on forces from r²SCAN", "program": "The DFT code, phono3py 4.13 and FourPhonon 1.3, with our own scripts for the force constants", "known_error": "In our test of r²SCAN near 300 K on 7 crystals with such strongly damped phonons, it was typically a factor of 1.4 from the measured value, and mostly too low."}, "notes": ["The crystal is taken as perfectly ordered, and any mixing of its elements on one kind of site, as in a solid solution, would usually lower the conductivity, and greatly if their masses differ widely.", "The conductivity is a mean over directions, for the perfect lattice as it is at 0 K, whether or not that survives to this temperature.", "The force constants were fitted to the forces in 76 randomly displaced supercells, with Born charges found by perturbation theory with r²SCAN.", "The strongest bonds set the cubic forces' share, which says little of a loosely held atom.", "The carriers' medians are weighted by the heat that each mode carries, and that of the free path needn't be the product of the other two. These medians follow whichever modes still carry the heat, so more scattering can raise them.", "Branches are counted from the lowest at each wavevector.", "The phonons' mesh has 726 wavevectors, and a listed mode's share of the heat is that of all its equivalent wavevectors together. The modes nearest Γ also stand for the longer waves that the mesh misses, so their shares, and those of the lowest frequencies, depend on the mesh. The four-phonon rates are sampled at random, so the lifetime and share of a mode that is scattered mostly that way can be far off.", "Tunnelling between branches is in the conductivity, and is left out of the shares of the heat and of the medians.", "The grains' walls are taken to scatter every phonon. The values by axis within one grain have the bulk crystal's tunnelling.", "An element's sites are numbered in the order in which the structure lists them.", "Wavevectors q are in the reciprocal axes of the conventional cell.", "The values leave out spin–orbit coupling.", "The remaining notes are on the crystal's structure and ground state.", "The gap in r²SCAN is typically 20 to 30% too narrow, by our tests."], "caution": "Some of these results are doubtful; see the notes after them.", "values": {"conductivity_W_per_m_K": 2.3, "conductivity_by_axis_W_per_m_K": {"a": 2.6, "b": 2.6, "c": 1.6}, "isotopically_pure_conductivity_W_per_m_K": 2.3, "conductivity_in_100_nm_grains_W_per_m_K": 1.9, "conductivity_by_axis_within_one_100_nm_grain_W_per_m_K": {"a": 2.2, "b": 2.2, "c": 1.3}, "frequency_below_which_heat_is_carried_in_100_nm_grains_cm-1": {"50%": 87, "90%": 332}, "percent_of_heat_by_the_lowest_three_branches_in_100_nm_grains": 46, "lattice_thermal_diffusivity_mm2_per_s": 0.9, "isochoric_heat_capacity_MJ_per_m3_K": 2.5, "heat_carriers": {"median_free_path_nm": 6.8, "median_speed_km_per_s": 2.7, "median_lifetime_ps": 3.1, "percent_of_heat_capacity_that_carries_half_the_heat": 1.1}, "frequency_below_which_heat_is_carried_cm-1": {"50%": 60, "90%": 313}, "percent_of_heat_by_frequency_cm-1": {"0 to 50": 43, "50 to 100": 18, "100 to 150": 10, "150 to 200": 4, "200 to 250": 5, "250 to 300": 7, "300 to 350": 6, "350 to 400": 1, "400 to 450": 0, "450 to 500": 1, "over 500": 4}, "percent_of_heat_by_branch": {"1": 20, "2": 17, "3": 19, "4": 2, "5": 2, "6": 1, "7 to 36": 41}, "modes_that_carry_the_most_heat": [{"branch": 3, "at": "q = (1/11, 0, 1/3)", "equivalent_wavevectors": 8, "frequency_cm-1": 48, "speed_km_per_s": 5.2, "lifetime_ps": 9.6, "percent_of_heat": 5.9}, {"branch": 3, "at": "q = (1/11, 0, 0)", "equivalent_wavevectors": 4, "frequency_cm-1": 42, "speed_km_per_s": 5.5, "lifetime_ps": 11, "percent_of_heat": 4.8}, {"branch": 2, "at": "q = (1/11, 0, 0)", "equivalent_wavevectors": 4, "frequency_cm-1": 22, "speed_km_per_s": 3.0, "lifetime_ps": 29, "percent_of_heat": 3.8}, {"branch": 1, "at": "q = (1/11, 0, 1/3)", "equivalent_wavevectors": 8, "frequency_cm-1": 26, "speed_km_per_s": 2.9, "lifetime_ps": 19, "percent_of_heat": 3.6}, {"branch": 1, "at": "q = (1/11, 0, 0)", "equivalent_wavevectors": 4, "frequency_cm-1": 20, "speed_km_per_s": 2.9, "lifetime_ps": 28, "percent_of_heat": 3.3}, {"branch": 3, "at": "q = (0, 0, 1/3)", "equivalent_wavevectors": 2, "frequency_cm-1": 28, "speed_km_per_s": 5.3, "lifetime_ps": 20, "percent_of_heat": 2.5}, {"branch": 2, "at": "q = (1/11, 0, 1/3)", "equivalent_wavevectors": 8, "frequency_cm-1": 27, "speed_km_per_s": 3.0, "lifetime_ps": 11, "percent_of_heat": 2.2}, {"branch": 3, "at": "q = (1/11, 1/11, 1/3)", "equivalent_wavevectors": 8, "frequency_cm-1": 61, "speed_km_per_s": 4.7, "lifetime_ps": 4.9, "percent_of_heat": 2.2}], "heat_capacity_weighted_anharmonic_linewidth_percent_of_frequency": 6.8, "that_linewidth_without_four_phonon_scattering_percent": 4.5, "cubic_forces_at_classical_thermal_displacements_percent_of_harmonic": 20, "four_phonon_percent_of_heat_carrying_phonons_scattering": 23, "tunnelling_percent_of_conductivity": 23}, "structure": {"cell": {"a": 4.174, "c": 21.815}, "sites": [["Ba", "2a", 0, 0, 0], ["Ba", "4e", 0, 0, 0.1861], ["Hf", "4e", 0, 0, 0.4032], ["O", "2b", 0, 0, 0.5], ["O", "4e", 0, 0, 0.3078], ["O", "8g", 0, 0.5, 0.0958]], "relaxed_in": "r²SCAN", "starting_structure": "a calculated one from the Materials Project"}, "ground_state": {"method": "r²SCAN", "program": "dft", "energy_above_hull_meV_per_atom": 0, "magnetic_order": "none"}, "notes_on_the_results": {"notes": ["The conductivity would be 29% higher without four-phonon scattering, and 1% lower in the relaxation-time approximation.", "Our own correction for the longest sound waves, which phono3py's mesh samples poorly, gives 10% of the conductivity.", "Tunnelling isn't calculated again for the mean values without four-phonon scattering, with one isotope of each element and in grains, but is held at 0.52 W/(m K).", "By the fitted force constants, the lowest optical mode at Γ is 65 cm⁻¹, moving the atoms mostly perpendicular to c, with 56% of its kinetic energy on Ba (56% on Ba2) and 38% on Hf; and the lowest mode of the waves that double the cell, at the zone-boundary point q = (0, 0, 1), is 33 cm⁻¹, moving the atoms mostly perpendicular to c, with 46% of its kinetic energy on Hf, 42% on Ba (25% on Ba1 and 17% on Ba2) and 12% on O. Under 40 cm⁻¹ the fit can be off by tens of cm⁻¹, and can hide a weak instability.", "At 600 K its phonons are strongly damped. Heat then also shifts their frequencies, which is left out, and can change the value by a third or more.", "A separate calculation of its harmonic spectrum, by frozen waves, found no imaginary mode at its own wavevectors."]}, "run_times": {"this_property": ["Drawing of randomly displaced supercells: 1 s on 4 vCPUs (AMD EPYC).", "r²SCAN single point, 40 runs: from 9 s (48 atoms, 3 k-points) to 26 s (36 atoms, 12 k-points) on 4 vCPUs (AMD EPYC), summing to 12 min.", "r²SCAN single point, 40 runs: from 8 s (48 atoms, 2×2×2 k-mesh) to 20 s (60 atoms, 2×2×2 k-mesh) on 16 vCPUs (AMD EPYC), summing to 8.5 min.", "r²SCAN DFPT permittivity and Born charges with their ground state (12 atoms, 64 k-points, further k-points of its own for the field's response): 9 s on 16 vCPUs (AMD EPYC).", "phono3py and FourPhonon, phonon Boltzmann transport with three-phonon scattering and randomly sampled four-phonon processes, after a fit of force constants to given forces (12 atoms, 726 three-phonon q-points): 6.2 min on 16 vCPUs (AMD EPYC).", "Together these used 4.8 vCPU-hours."]}}